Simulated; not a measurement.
{"formula": "Rb5LiNiSi2O8", "space_group": "C2/c", "property": "spin–orbit splittings at the band edges", "method": {"name": "r²SCAN with spin–orbit coupling", "program": "dft", "known_error": "In our tests on 11 semiconductors with no atom heavier than tellurium, r²SCAN's split-off energies were typically 5% under the measured ones (in Carrier and Wei, arXiv:cond-mat/0403409), while its gaps are usually too narrow, and its spin splittings have had only one test against measurement (Sakano et al., arXiv:1205.3005)."}, "notes": ["The bands, and so the gap, were made self-consistent with spin–orbit coupling, with no atom moved.", "The crystal has an inversion, which with time reversal keeps every level twofold, so no band's spins are split.", "Coordinates of k are in the reciprocal axes of the conventional cell.", "The remaining notes are on the crystal's structure and ground state.", "In a compound of low-spin Fe, Co or Ni without moments, the gap in r²SCAN+U can be too wide as well as too narrow."], "structure": {"cell": {"a": 8.6, "b": 10.26, "c": 13.777, "beta": 101.47}, "sites": [["Rb", "4e", 0, 0.1323, 0.25], ["Rb", "8f", 0.1065, 0.352, 0.5723], ["Rb", "8f", 0.2251, 0.1839, 0.85], ["Li", "4e", 0, 0.4583, 0.25], ["Ni", "4a", 0, 0, 0], ["Si", "8f", 0.2484, 0.4692, 0.3694], ["O", "8f", 0.0694, 0.0898, 0.6211], ["O", "8f", 0.1115, 0.3598, 0.3671], ["O", "8f", 0.1953, 0.4438, 0.77], ["O", "8f", 0.216, 0.0562, 0.0269]], "relaxed_in": "r²SCAN+U (U = 2.4 eV on Ni)", "starting_structure": "a measured one from the Crystallography Open Database"}, "values": {"r²SCAN_gap_without_the_coupling_eV": 1.96, "r²SCAN_gap_with_the_coupling_eV": 1.94, "valence_top_at": "zone-boundary point k = (0, 1, 0)", "conduction_bottom_at": "near k = (0.38, 0.54, −0.54)", "valence_spin_splitting_meV": 0, "valence_spin_splitting_coefficient_α_eV_Å": 0, "conduction_spin_splitting_meV": 0, "conduction_spin_splitting_coefficient_α_eV_Å": 0}, "ground_state": {"method": "r²SCAN+U", "program": "dft", "energy_above_hull_meV_per_atom": 19, "magnetic_order": "none"}, "notes_on_the_results": {"notes": ["Without the coupling, neither edge is a threefold level that lies clear of the other bands, so no split-off energy is given."]}, "run_times": {"this_property": ["r²SCAN single point (34 atoms, 18 k-points): 30 s on 4 vCPUs (Intel Xeon).", "r²SCAN single point (34 atoms, 72 k-points): 9 s on 16 vCPUs (AMD EPYC).", "r²SCAN single point with band energies, 2 runs (34 atoms, 18 k-points): 6 s (bands at 19 k-points) and 17 s (bands at 53 k-points) on 16 vCPUs (AMD EPYC).", "r²SCAN+SOC single point with band energies (34 atoms, 18 k-points, with a search for the band edges over many further k-points): 19 s on 16 vCPUs (AMD EPYC).", "Together these used 16 vCPU-minutes."]}}